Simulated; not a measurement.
{"material": "amorphous Ge₀.₆Al₀.₄O₁.₁N₀.₄₇ on Si", "family": "amorphous insulators on silicon, germanium and other cubic channels", "design": {"channel": "Si", "host": "Ge", "guest": "Al", "share": 0.4, "nitrogen": 0.3}, "what": "one cell of amorphous Ge₀.₆Al₀.₄O₁.₁N₀.₄₇", "formula": "Al19Ge29N23O52", "method": "Quenched from the melt with the learned potential PET-MAD, which also gave the vibrations, and relaxed with its cell in r²SCAN (our DFT code). The gap with vibrations is from one snapshot, so its difference from the gap at rest is noisy. A gap is at Γ. It passes over one filled level for every 20 anions, and up to as many empty ones that are spread over fewer than ten atoms. The optical permittivity is from r²SCAN in VASP.", "check_against_measurements": {"summary": "This method failed its check, against internal photoemission from one group on 12 channels and photoemission from seven groups on silicon. Between channels, a change in the insulator's conduction edge over the channel's valence edge was 0.68 eV off (root mean square), where 0.5 was allowed and predicting no change gives 0.70. A change of insulator was 0.69 eV off for electrons, against 0.64, and 0.87 for holes, against 0.92. Without silica, both were about twice as far off as predicting no change. Against internal photoemission, the conduction edges of insulators other than silica lay 0.5 eV too low on silicon, on average, and 0.5 eV too high on germanium. Barriers for holes were 0.7 eV too high on average, and Al₂O₃'s and HfO₂'s on silicon 0.9 to 2.3 eV too high. Nine of the alloy channels weren't compared, SiGe among them. The channel's gap, which the barrier for electrons subtracts, is unchecked, as are the density, the permittivity and the bonds.", "properties": {}}, "caveats": ["By our own rule, a cell is partly crystallised if its cations' strongest Bragg peak is over half a perfect crystal's. Glassy ones have 0.15 to 0.4 of it, and some lie between.", "The hybrid's gaps of these glasses can miss those of real films by about 2 eV either way. Silica's is 9.9 eV against a measured 8.9 (Afanas'ev and Stesmans, 2000)."], "quench_ps": 14.4, "partly_crystallised": false, "density_g_cm3": 3.665, "optical_permittivity_zz": 3.181, "gap_ev": {"r2scan": 2.891, "hse06": 3.932, "dielectric_dependent_pbe0": 5.274, "dielectric_dependent_pbe0_with_vibrations": 5.207}, "cations": {"Al": {"anions_around": 4.158, "median_bond_angstrom": 1.823}, "Ge": {"anions_around": 4.0, "median_bond_angstrom": 1.795}}, "largest_force_left_ev_angstrom": 0.044, "structure_from_learned_potential": {"lattice_angstrom": [[11.941, 0.0, 0.0], [0.0, 11.941, 0.0], [0.0, 0.0, 11.941]], "sites_fractional": [["O", 0.6022, 0.2483, 0.2307], ["O", 0.1468, 0.3675, 0.0006], ["Ge", 0.6149, 0.0833, 0.4478], ["N", 0.1341, 0.3359, 0.5961], ["Ge", 0.5722, 0.6928, 0.4964], ["O", 0.1982, 0.7467, 0.433], ["O", 0.2341, 0.5249, 0.508], ["Al", 0.8518, 0.4586, 0.0399], ["Al", 0.6765, 0.2947, 0.5986], ["O", 0.8895, 0.7664, 0.8611], ["O", 0.8468, 0.8902, 0.0857], ["O", 0.4165, 0.4912, 0.7031], ["Ge", 0.1235, 0.3279, 0.745], ["Al", 0.9037, 0.6173, 0.8836], ["O", 0.2014, 0.055, 0.8638], ["Al", 0.7873, 0.4593, 0.695], ["O", 0.9252, 0.2988, 0.0827], ["Ge", 0.3059, 0.8822, 0.1928], ["O", 0.4413, 0.8325, 0.13], ["Al", 0.0286, 0.8166, 0.862], ["N", 0.6986, 0.2433, 0.4493], ["O", 0.6493, 0.9271, 0.991], ["O", 0.0658, 0.6547, 0.8352], ["Ge", 0.9839, 0.855, 0.1091], ["O", 0.6223, 0.5931, 0.3954], ["O", 0.8996, 0.0923, 0.3495], ["Al", 0.5564, 0.5215, 0.6915], ["O", 0.0743, 0.1267, 0.0521], ["N", 0.3502, 0.1789, 0.2596], ["N", 0.3288, 0.2061, 0.9966], ["O", 0.1058, 0.5415, 0.2324], ["Al", 0.3248, 0.4417, 0.7987], ["Ge", 0.1553, 0.0143, 0.9984], ["O", 0.1729, 0.4684, 0.7955], ["O", 0.3485, 0.4047, 0.1491], ["O", 0.0087, 0.8939, 0.4526], ["Al", 0.2597, 0.383, 0.5179], ["Ge", 0.0677, 0.268, 0.0782], ["O", 0.3365, 0.9399, 0.324], ["N", 0.5359, 0.6269, 0.0248], ["Ge", 0.6203, 0.3623, 0.9217], ["O", 0.4611, 0.8986, 0.9027], ["Ge", 0.1149, 0.7049, 0.695], ["O", 0.455, 0.5927, 0.2162], ["N", 0.0042, 0.2671, 0.8054], ["O", 0.8331, 0.5923, 0.7494], ["Ge", 0.8287, 0.1491, 0.4654], ["O", 0.2472, 0.3688, 0.365], ["Ge", 0.3626, 0.1209, 0.1183], ["O", 0.1999, 0.5934, 0.0165], ["Ge", 0.4843, 0.5485, 0.3561], ["O", 0.8697, 0.5041, 0.183], ["Ge", 0.6417, 0.6141, 0.9227], ["Ge", 0.38, 0.1597, 0.5863], ["O", 0.3615, 0.454, 0.939], ["O", 0.5839, 0.2222, 0.8752], ["N", 0.0237, 0.667, 0.5787], ["N", 0.0097, 0.7082, 0.1329], ["N", 0.4262, 0.6555, 0.456], ["Ge", 0.9585, 0.6068, 0.2289], ["Ge", 0.0554, 0.7573, 0.461], ["O", 0.9704, 0.5038, 0.9534], ["N", 0.9325, 0.208, 0.557], ["O", 0.3691, 0.3039, 0.5713], ["N", 0.0696, 0.891, 0.9876], ["Al", 0.4542, 0.4992, 0.0673], ["Ge", 0.5026, 0.9373, 0.039], ["O", 0.6333, 0.7768, 0.2234], ["N", 0.7391, 0.0413, 0.5283], ["N", 0.6306, 0.9932, 0.7566], ["Ge", 0.9321, 0.9491, 0.3382], ["Ge", 0.3082, 0.1554, 0.8535], ["O", 0.7459, 0.1154, 0.1143], ["Al", 0.7792, 0.9979, 0.0234], ["Ge", 0.2873, 0.6573, 0.5165], ["Al", 0.7854, 0.738, 0.751], ["N", 0.2743, 0.9938, 0.0947], ["O", 0.9585, 0.6521, 0.3762], ["O", 0.7852, 0.3022, 0.7062], ["N", 0.4012, 0.1118, 0.7385], ["O", 0.795, 0.8447, 0.6568], ["O", 0.2387, 0.7578, 0.1986], ["O", 0.026, 0.9361, 0.2267], ["Al", 0.1163, 0.5192, 0.9269], ["Ge", 0.1167, 0.4086, 0.3042], ["O", 0.7842, 0.5874, 0.9769], ["Al", 0.1588, 0.6568, 0.1354], ["Ge", 0.9066, 0.2031, 0.7135], ["O", 0.2578, 0.6955, 0.6584], ["N", 0.47, 0.0928, 0.4776], ["O", 0.5986, 0.653, 0.6329], ["Ge", 0.673, 0.8699, 0.3263], ["O", 0.6585, 0.4395, 0.6111], ["N", 0.7612, 0.3484, 0.9743], ["N", 0.6319, 0.4881, 0.8262], ["O", 0.1123, 0.2938, 0.215], ["N", 0.5036, 0.0683, 0.1023], ["O", 0.8431, 0.0999, 0.9363], ["O", 0.5813, 0.199, 0.6426], ["N", 0.6575, 0.7405, 0.8343], ["Al", 0.2953, 0.3523, 0.0221], ["Al", 0.6085, 0.3207, 0.3487], ["Al", 0.9696, 0.5506, 0.4931], ["Ge", 0.0006, 0.3381, 0.5299], ["N", 0.6341, 0.0167, 0.3124], ["O", 0.2653, 0.1101, 0.4958], ["O", 0.8205, 0.8565, 0.3288], ["O", 0.0892, 0.8432, 0.7339], ["N", 0.0084, 0.4245, 0.4061], ["N", 0.481, 0.3995, 0.3606], ["O", 0.6203, 0.8263, 0.4603], ["Al", 0.6195, 0.1133, 0.1925], ["Al", 0.5291, 0.7069, 0.1525], ["O", 0.9017, 0.4542, 0.5873], ["O", 0.266, 0.2903, 0.794], ["Al", 0.3674, 0.3321, 0.2777], ["Ge", 0.5522, 0.1288, 0.7661], ["Ge", 0.5989, 0.8751, 0.8488], ["Ge", 0.351, 0.0784, 0.376], ["Ge", 0.7575, 0.9835, 0.6664], ["Ge", 0.8133, 0.2172, 0.0173], ["O", 0.8677, 0.0624, 0.7247], ["O", 0.5427, 0.3861, 0.0409]]}, "structure_after_r2scan": {"lattice_angstrom": [[12.221, -0.144, -0.059], [-0.144, 11.621, 0.026], [-0.059, 0.026, 12.038]], "sites_fractional": [["O", 0.6188, 0.2581, 0.2302], ["O", 0.1455, 0.3674, 0.9974], ["Ge", 0.6113, 0.0872, 0.4515], ["N", 0.1355, 0.3324, 0.5947], ["Ge", 0.5655, 0.6962, 0.5038], ["O", 0.2005, 0.7581, 0.4335], ["O", 0.2314, 0.5272, 0.5025], ["Al", 0.853, 0.4557, 0.0404], ["Al", 0.6755, 0.2968, 0.6016], ["O", 0.8933, 0.767, 0.8582], ["O", 0.8453, 0.8752, 0.08], ["O", 0.4193, 0.4888, 0.7057], ["Ge", 0.1259, 0.326, 0.743], ["Al", 0.9017, 0.6146, 0.8824], ["O", 0.206, 0.0489, 0.864], ["Al", 0.7996, 0.4606, 0.6796], ["O", 0.9268, 0.2963, 0.0756], ["Ge", 0.3125, 0.8774, 0.1904], ["O", 0.443, 0.8305, 0.127], ["Al", 0.031, 0.8173, 0.8587], ["N", 0.6933, 0.2484, 0.4527], ["O", 0.6465, 0.9223, 0.9944], ["O", 0.0646, 0.6536, 0.8285], ["Ge", 0.9821, 0.8552, 0.1054], ["O", 0.6144, 0.5949, 0.4045], ["O", 0.8905, 0.0994, 0.3497], ["Al", 0.5581, 0.5207, 0.7007], ["O", 0.0779, 0.1225, 0.0476], ["N", 0.3555, 0.1776, 0.2587], ["N", 0.3281, 0.2073, 0.9957], ["O", 0.1064, 0.5379, 0.2284], ["Al", 0.3257, 0.4452, 0.8006], ["Ge", 0.1608, 0.0112, 0.9987], ["O", 0.176, 0.4697, 0.7944], ["O", 0.3448, 0.4061, 0.1483], ["O", 0.0109, 0.9031, 0.4444], ["Al", 0.2577, 0.3822, 0.5156], ["Ge", 0.0659, 0.2659, 0.0739], ["O", 0.3482, 0.9338, 0.3206], ["N", 0.5433, 0.6259, 0.0314], ["Ge", 0.6163, 0.3576, 0.93], ["O", 0.4643, 0.8988, 0.9016], ["Ge", 0.1173, 0.7097, 0.6918], ["O", 0.4554, 0.5946, 0.2196], ["N", 0.0045, 0.2705, 0.8016], ["O", 0.8312, 0.59, 0.7493], ["Ge", 0.8218, 0.1531, 0.4658], ["O", 0.2453, 0.3657, 0.3631], ["Ge", 0.3674, 0.1228, 0.117], ["O", 0.1946, 0.5975, 0.0105], ["Ge", 0.4794, 0.5514, 0.3593], ["O", 0.873, 0.5003, 0.183], ["Ge", 0.6446, 0.6116, 0.9293], ["Ge", 0.3787, 0.1568, 0.5855], ["O", 0.3605, 0.4588, 0.9407], ["O", 0.5826, 0.2139, 0.8796], ["N", 0.0291, 0.6722, 0.5742], ["N", 0.0143, 0.7085, 0.1342], ["N", 0.4228, 0.6605, 0.458], ["Ge", 0.9642, 0.604, 0.2283], ["Ge", 0.0605, 0.7662, 0.4579], ["O", 0.9696, 0.5024, 0.9521], ["N", 0.9291, 0.2056, 0.5568], ["O", 0.3645, 0.3038, 0.5689], ["N", 0.0704, 0.8881, 0.9874], ["Al", 0.4558, 0.4966, 0.0673], ["Ge", 0.5047, 0.9391, 0.0377], ["O", 0.6322, 0.7818, 0.2277], ["N", 0.7327, 0.0445, 0.5314], ["N", 0.6276, 0.9905, 0.7556], ["Ge", 0.9265, 0.9543, 0.335], ["Ge", 0.3107, 0.154, 0.8533], ["O", 0.7461, 0.1071, 0.1186], ["Al", 0.777, 0.9883, 0.0281], ["Ge", 0.2861, 0.6636, 0.5151], ["Al", 0.7859, 0.7391, 0.7548], ["N", 0.2784, 0.991, 0.0938], ["O", 0.9674, 0.6536, 0.3723], ["O", 0.7889, 0.3039, 0.7025], ["N", 0.4007, 0.112, 0.7383], ["O", 0.7911, 0.8431, 0.6558], ["O", 0.2431, 0.7506, 0.2001], ["O", 0.0129, 0.946, 0.221], ["Al", 0.1125, 0.5215, 0.9205], ["Ge", 0.1175, 0.4034, 0.3018], ["O", 0.7871, 0.5853, 0.9763], ["Al", 0.1577, 0.6561, 0.1311], ["Ge", 0.9064, 0.2041, 0.7118], ["O", 0.2572, 0.7003, 0.6564], ["N", 0.4695, 0.0939, 0.4791], ["O", 0.59, 0.6579, 0.6398], ["Ge", 0.6711, 0.874, 0.3327], ["O", 0.6636, 0.4459, 0.6177], ["N", 0.7546, 0.3446, 0.9837], ["N", 0.6207, 0.4853, 0.838], ["O", 0.11, 0.2878, 0.2111], ["N", 0.506, 0.0726, 0.1027], ["O", 0.84, 0.0922, 0.9407], ["O", 0.5785, 0.2027, 0.6462], ["N", 0.6628, 0.7391, 0.8391], ["Al", 0.2902, 0.3556, 0.0213], ["Al", 0.6056, 0.3264, 0.3492], ["Al", 0.9801, 0.5516, 0.4878], ["Ge", 0.0056, 0.3334, 0.5267], ["N", 0.6306, 0.0223, 0.3166], ["O", 0.2691, 0.1011, 0.492], ["O", 0.8151, 0.8587, 0.336], ["O", 0.0931, 0.8497, 0.7341], ["N", 0.0138, 0.4207, 0.4033], ["N", 0.477, 0.3979, 0.3602], ["O", 0.6173, 0.832, 0.465], ["Al", 0.622, 0.1181, 0.194], ["Al", 0.5319, 0.708, 0.1558], ["O", 0.9092, 0.4556, 0.5799], ["O", 0.2647, 0.2888, 0.7932], ["Al", 0.3632, 0.3341, 0.2775], ["Ge", 0.549, 0.1257, 0.7662], ["Ge", 0.5986, 0.8718, 0.8504], ["Ge", 0.3559, 0.0749, 0.3749], ["Ge", 0.7513, 0.9835, 0.6668], ["Ge", 0.8106, 0.2117, 0.02], ["O", 0.8604, 0.0624, 0.7287], ["O", 0.5353, 0.3768, 0.0446]]}, "run_times": ["r²SCAN and HSE06 on the channel's crystal in our DFT code (8 atoms): 26 s on 16 vCPUs (Intel Xeon).", "melt, quench and vibrations of the glass with PET-MAD, 6 runs (123 atoms): 1,290 to 2,899 s each on 4 vCPUs (AMD EPYC, Intel Xeon).", "r²SCAN relaxation of the glass in our DFT code, 6 runs (123 atoms): 88 to 394 s each on 16 vCPUs (AMD EPYC, Intel Xeon).", "levels of the glass in our DFT code, once with HSE06 and twice with dielectric-dependent PBE0, 6 runs (123 atoms): 463 to 954 s each on 16 vCPUs (AMD EPYC, Intel Xeon).", "melt and quench of the insulator on the channel with PET-MAD, 10 runs (243 atoms): 631 to 1,514 s each on 16 vCPUs (AMD EPYC, Intel Xeon).", "r²SCAN relaxation of the stack in our DFT code, 10 runs (243 atoms): 106 to 282 s each on 16 vCPUs (AMD EPYC)."]}